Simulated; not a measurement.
{"formula": "MgO", "crystal": "MgO", "space_group": "Fm-3m", "property": "how much a point defect lowers the lattice thermal conductivity", "of": {"defect": "P on O's site", "site": "4b (0.5, 0.5, 0.5)", "charge": -1, "unpaired_electrons": 0, "guest's_distance_from_that_site_in_r²SCAN_Å": 0.0, "masses_amu": {"P": 31.0, "O": 16.0}, "1e20_per_cm3_as_percent_of_the_atoms": 0.092}, "series": ["Defects on O's site in MgO, at a charge of −1, as scatterers of heat", "P on O's site in MgO, at each charge, as a scatterer of heat", "P on O's site in different crystals, at a charge of −1, as a scatterer of heat"], "method": {"programs": "VASP 6.6.1 for the forces, phono3py 4.13 for three-phonon scattering and the Boltzmann equation, FourPhonon 1.3 for four-phonon scattering, and our own scripts for the sum over the three lowest branches, isotope scattering (by Tamura's formula), relaxations, force constants and T-matrix", "steps": ["The defect's spin and starting structure were taken from a separate search of ours in VASP, among several structures. By that search's energies in r²SCAN, set against HSE06's band edges, this is its stable charge for Fermi levels from 3.34 to 6.54 eV above the valence-band top, in a gap of 6.54 eV.", "It was relaxed in r²SCAN in supercells of 64 and 216 sites, and from r²SCAN's structure in HSE06 and in PBEsol in 64, each at that method's own lattice constants, in a uniform background charge. Since one k-point can distort a defect in the small supercell, r²SCAN relaxed it there with 4 symmetric ones, and the force that one alone then leaves was taken out of the other two methods' relaxations. Its distances and stretching constants are given for the large supercell in r²SCAN, and for the small one in the other two.", "In each of those, force constants were calculated for the guest and its first neighbours, and for any far-moved or spin-bearing atoms and their neighbours, by moves of ±0.02 Å, with symmetry used for equivalent atoms. In r²SCAN's small supercell that was done for the nearest 19 atoms, out to about the second neighbours, and every method takes the outer ones' part from there. HSE06 and PBEsol take the change from the small supercell to the large one from r²SCAN. Further out, to about 8 Å, the change in the force constants comes from the defect's strain and the pure crystal's third-order constants.", "Each phonon's rate of scattering is the T-matrix's, which holds to all orders for one defect in an endless crystal (after Mingo and others, 2010). It's averaged over the defect's orientations, multiplied by the concentration, and added to the phonon's other rates. A rate that is given for a frequency is a weighted mean over the phonons within about 12% of it, each scaled to it as the fourth power (or within about 20% and as the square, for the pure crystal's). So near a sharp resonance it can be far from the rate at that very frequency. Mass and bonds interfere, so their separate parts don't add up to the whole. A resonance here is a frequency at which one scattering channel's phase shift rises through an odd multiple of π/2, where that channel scatters as strongly as it can. It may be sharp or very broad, and is counted only if the shift goes on by at least 0.1π before it falls back. The shifts are found with the crystal's spectrum smoothed over about 0.2% of its highest frequency, so a resonance that needs a sharper feature of that spectrum, such as a flat band's edge, isn't counted. In 200 tests on coarser grids of frequencies and wavevectors, 96% gave the same result within 3%. In the others the lowest resonance moved by up to 60%, or was found on only one grid.", "The pure crystal was relaxed in each method, at 0 K and with no thermal expansion. HSE06's was relaxed in r²SCAN with the hybrid's change in the forces and stress added, as found in a supercell of 64 atoms.", "Its harmonic force constants come from moving each atom by ±0.02 Å, in r²SCAN in a supercell of 216 atoms. HSE06's and PBEsol's are those, plus the method's own difference from r²SCAN in 64 atoms. Each supercell has one k-point, away from Γ, and a cutoff of 420 eV. The dipoles' long-range part has VASP's Born charges in PBEsol, and the electronic permittivity in r²SCAN from our DFT code. It's multiplied by 1.01 in HSE06 and 0.92 in PBEsol, as fitted to their distant force constants.", "Its third- and fourth-order constants were fitted to the forces in small, randomly shaken supercells, in r²SCAN and in PBEsol. HSE06 has no fit of its own. It takes r²SCAN's, with the third order multiplied by 0.98, the ratio of the two methods' cubic forces in one shaken supercell.", "The conductivity is the lattice's alone, with three-phonon, four-phonon and natural isotope scattering, and is a mean over directions unless one is named. Relaxation times were summed over a mesh of 29,791 wavevectors, except in the three lowest branches, which our own script summed over 6,000 distinct ones that crowd towards Γ. There the three- and four-phonon rates are interpolated, with the three-phonon ones near Γ calculated on meshes two and four times as fine. For longer waves than were calculated, both are taken to fall as the square of the frequency. What the full solution of the Boltzmann equation adds to the relaxation times' result was taken from a mesh of 9,261 wavevectors, and the tunnelling between branches was added."], "known_error": "This method missed our pass mark against measurements at 300 K. For 11 impurities that give few free carriers, r²SCAN's added thermal resistivity is typically off by a factor of 1.6, either way, where the mark was 1.5. The worst three are off by 2.5 to 3, and the conductivity itself typically by 22%. Of 21 pairs of their samples that differ clearly, 15 are in the right order. A twelfth impurity gave no result. No oxide is in that check. It's much worse for dopants that give free carriers. For five in Si, 3C-SiC and GaN, the measured added resistivity is typically four times r²SCAN's, and can be far more, probably because the carriers' own scattering is left out. So these values aren't those of a crystal with that many free carriers. The change in the force constants is cut off beyond the nearest atoms, in every method alike. Against r²SCAN's own forces for a frozen sound wave, on ten dopants, that put the bonds' part of the scattering off by about 10% in the middle of the acoustic band, and by a typical factor of 1.5 (2.7 at worst) at the lowest frequencies tested, either way. Against published calculations of 12 defects, r²SCAN's added resistivity is within 40% for nine. For three shallow dopants it's about two to four times smaller than theirs, which we haven't explained."}, "results": {"r²SCAN": {"mean_conductivity_at_300_K_without_free_carriers_W_per_m_K": {"pure": 50.4, "1e17 per cm³": 50.3, "1e18 per cm³": 50.0, "1e19 per cm³": 47.6, "1e20 per cm³": 35.2, "1e21 per cm³": 17.5}, "defects_per_cm3_that_lower_it_by": {"a tenth": 2e+19, "half": 3.3e+20}, "with_1e20_defects_per_cm3": {"fall_at_300_K_percent": 30, "added_thermal_resistivity_at_300_K_m_K_per_kW": 8.5, "conductivity_at_300_K_with_part_of_the_scattering_W_per_m_K": {"the change of mass alone": 48.0, "the change of the bonds alone": 35.0}, "other_conductivities_W_per_m_K": {"at 200 K": {"pure": 81.8, "with_defects": 50.8}, "at 400 K": {"pure": 36.0, "with_defects": 27.4}, "at 600 K": {"pure": 22.3, "with_defects": 18.7}, "with boundaries that limit free paths to 20 nm, at 300 K": {"pure": 19.7, "with_defects": 14.9}, "with boundaries that limit free paths to 100 nm, at 300 K": {"pure": 32.9, "with_defects": 22.5}, "with boundaries that limit free paths to 1000 nm, at 300 K": {"pure": 44.2, "with_defects": 29.9}}, "below_which_half_of_the_heat_is_carried_by_relaxation_times_at_300_K": {"frequency_THz": {"pure": 6.9}, "free_path_nm": {"pure": 33}}, "mean_scattering_rates_of_phonons_at_300_K_per_ns": {"2 THz": {"by_the_defects": 0.28, "by_their_mass_alone": 0.033, "by_their_bonds_alone": 0.24, "in_the_pure_crystal": 55}, "3 THz": {"by_the_defects": 2.0, "by_their_mass_alone": 0.17, "by_their_bonds_alone": 1.8, "in_the_pure_crystal": 140}, "4 THz": {"by_the_defects": 10, "by_their_mass_alone": 0.59, "by_their_bonds_alone": 9.5, "in_the_pure_crystal": 300}, "6 THz": {"by_the_defects": 320, "by_their_mass_alone": 3.7, "by_their_bonds_alone": 290, "in_the_pure_crystal": 330}, "8 THz": {"by_the_defects": 190, "by_their_mass_alone": 8.9, "by_their_bonds_alone": 200, "in_the_pure_crystal": 370}, "12 THz": {"by_the_defects": 260, "by_their_mass_alone": 19, "by_their_bonds_alone": 260, "in_the_pure_crystal": 540}}}, "lowest_resonance": {"frequency_THz": 6.0}, "the_guest's_neighbours": [{"to": "6 Mg", "distance_Å": 2.26, "stretching_constant_eV_per_Å2": 10.2}], "O's_neighbours_in_the_pure_crystal": [{"to": "6 Mg", "distance_Å": 2.1, "stretching_constant_eV_per_Å2": 1.4}], "principal_stiffnesses_against_moving_that_atom_alone_eV_per_Å2": {"P": [25.2, 25.2, 25.2], "O in the pure crystal": [12.7, 12.7, 12.7]}}, "HSE06": {"mean_conductivity_at_300_K_without_free_carriers_W_per_m_K": {"pure": 51.2, "1e17 per cm³": 51.2, "1e18 per cm³": 50.9, "1e19 per cm³": 48.4, "1e20 per cm³": 35.7, "1e21 per cm³": 17.6}, "defects_per_cm3_that_lower_it_by": {"a tenth": 2e+19, "half": 3.3e+20}, "with_1e20_defects_per_cm3": {"fall_at_300_K_percent": 30, "added_thermal_resistivity_at_300_K_m_K_per_kW": 8.5, "conductivity_at_300_K_with_part_of_the_scattering_W_per_m_K": {"the change of mass alone": 48.9, "the change of the bonds alone": 35.5}, "other_conductivities_W_per_m_K": {"at 200 K": {"pure": 83.3, "with_defects": 51.5}, "at 400 K": {"pure": 36.7, "with_defects": 27.8}, "at 600 K": {"pure": 22.6, "with_defects": 18.9}, "with boundaries that limit free paths to 20 nm, at 300 K": {"pure": 19.8, "with_defects": 15.0}, "with boundaries that limit free paths to 100 nm, at 300 K": {"pure": 33.2, "with_defects": 22.6}, "with boundaries that limit free paths to 1000 nm, at 300 K": {"pure": 44.8, "with_defects": 30.2}}, "below_which_half_of_the_heat_is_carried_by_relaxation_times_at_300_K": {"frequency_THz": {"pure": 6.8}, "free_path_nm": {"pure": 34}}, "mean_scattering_rates_of_phonons_at_300_K_per_ns": {"2 THz": {"by_the_defects": 0.31, "by_their_mass_alone": 0.034, "by_their_bonds_alone": 0.28, "in_the_pure_crystal": 53}, "3 THz": {"by_the_defects": 2.2, "by_their_mass_alone": 0.18, "by_their_bonds_alone": 2.0, "in_the_pure_crystal": 130}, "4 THz": {"by_the_defects": 12, "by_their_mass_alone": 0.6, "by_their_bonds_alone": 11, "in_the_pure_crystal": 290}, "6 THz": {"by_the_defects": 350, "by_their_mass_alone": 3.7, "by_their_bonds_alone": 340, "in_the_pure_crystal": 330}, "8 THz": {"by_the_defects": 180, "by_their_mass_alone": 8.7, "by_their_bonds_alone": 190, "in_the_pure_crystal": 370}, "12 THz": {"by_the_defects": 260, "by_their_mass_alone": 20, "by_their_bonds_alone": 260, "in_the_pure_crystal": 540}}}, "lowest_resonance": {"frequency_THz": 5.8}, "the_guest's_neighbours": [{"to": "6 Mg", "distance_Å": 2.25, "stretching_constant_eV_per_Å2": 10.7}], "O's_neighbours_in_the_pure_crystal": [{"to": "6 Mg", "distance_Å": 2.1, "stretching_constant_eV_per_Å2": 1.3}], "principal_stiffnesses_against_moving_that_atom_alone_eV_per_Å2": {"P": [24.4, 24.4, 24.4], "O in the pure crystal": [12.8, 12.8, 12.8]}}, "PBEsol": {"mean_conductivity_at_300_K_without_free_carriers_W_per_m_K": {"pure": 50.5, "1e17 per cm³": 50.5, "1e18 per cm³": 50.2, "1e19 per cm³": 47.5, "1e20 per cm³": 34.6, "1e21 per cm³": 16.6}, "defects_per_cm3_that_lower_it_by": {"a tenth": 1.8e+19, "half": 3e+20}, "with_1e20_defects_per_cm3": {"fall_at_300_K_percent": 32, "added_thermal_resistivity_at_300_K_m_K_per_kW": 9.1, "conductivity_at_300_K_with_part_of_the_scattering_W_per_m_K": {"the change of mass alone": 48.0, "the change of the bonds alone": 34.4}, "other_conductivities_W_per_m_K": {"at 200 K": {"pure": 81.1, "with_defects": 49.0}, "at 400 K": {"pure": 36.2, "with_defects": 27.1}, "at 600 K": {"pure": 22.3, "with_defects": 18.4}, "with boundaries that limit free paths to 20 nm, at 300 K": {"pure": 20.0, "with_defects": 15.0}, "with boundaries that limit free paths to 100 nm, at 300 K": {"pure": 33.5, "with_defects": 22.5}, "with boundaries that limit free paths to 1000 nm, at 300 K": {"pure": 44.8, "with_defects": 29.6}}, "below_which_half_of_the_heat_is_carried_by_relaxation_times_at_300_K": {"frequency_THz": {"pure": 6.9}, "free_path_nm": {"pure": 30}}, "mean_scattering_rates_of_phonons_at_300_K_per_ns": {"2 THz": {"by_the_defects": 0.36, "by_their_mass_alone": 0.037, "by_their_bonds_alone": 0.32, "in_the_pure_crystal": 55}, "3 THz": {"by_the_defects": 2.5, "by_their_mass_alone": 0.2, "by_their_bonds_alone": 2.3, "in_the_pure_crystal": 150}, "4 THz": {"by_the_defects": 13, "by_their_mass_alone": 0.67, "by_their_bonds_alone": 13, "in_the_pure_crystal": 290}, "6 THz": {"by_the_defects": 330, "by_their_mass_alone": 4.4, "by_their_bonds_alone": 340, "in_the_pure_crystal": 310}, "8 THz": {"by_the_defects": 170, "by_their_mass_alone": 10, "by_their_bonds_alone": 170, "in_the_pure_crystal": 350}, "12 THz": {"by_the_defects": 260, "by_their_mass_alone": 20, "by_their_bonds_alone": 260, "in_the_pure_crystal": 550}}}, "lowest_resonance": {"frequency_THz": 5.7}, "the_guest's_neighbours": [{"to": "6 Mg", "distance_Å": 2.25, "stretching_constant_eV_per_Å2": 10.4}], "O's_neighbours_in_the_pure_crystal": [{"to": "6 Mg", "distance_Å": 2.1, "stretching_constant_eV_per_Å2": 1.3}], "principal_stiffnesses_against_moving_that_atom_alone_eV_per_Å2": {"P": [23.0, 23.0, 23.0], "O in the pure crystal": [11.9, 11.9, 11.9]}}}, "agreement": "At 300 K, 1e20 of these defects per cm³ lower the mean conductivity by 30% in r²SCAN, 30% in HSE06 and 32% in PBEsol. So the methods agree closely on the added resistivity, whose largest value is 1.08 times the smallest. Beside that of the O that it replaces, the guest's mean stiffness is 99% higher in r²SCAN, 91% higher in HSE06 and 94% higher in PBEsol. In every method the change of the bonds alone scatters more than that of mass. The lowest resonance is at 6.0 THz in r²SCAN, 5.8 THz in HSE06 and 5.7 THz in PBEsol.", "structure": {"host": {"cell_in_Å": {"r²SCAN": {"a": 4.193}, "HSE06": {"a": 4.197}, "PBEsol": {"a": 4.208}}, "sites_in_r²SCAN": [["Mg", "4a", 0.0, 0.0, 0.0], ["O", "4b", 0.5, 0.5, 0.5]], "starting_structure": "a measured one from the Crystallography Open Database"}, "the_guest's_place_in_r²SCAN_as_fractions_of_the_cell": [0.5, 0.5, 0.5], "nearby_atoms_in_r²SCAN_in_Å_from_the_guest_with_x_along_a_and_y_in_the_plane_of_a_and_b": [["P", 0.0, 0.0, 0.0], ["Mg", 0.0, 0.0, -2.26], ["Mg", 0.0, -2.26, 0.0], ["Mg", 2.26, 0.0, 0.0], ["Mg", 0.0, 0.0, 2.26], ["Mg", -2.26, 0.0, 0.0], ["Mg", 0.0, 2.26, 0.0], ["O", 2.19, 2.19, 0.0], ["O", -2.19, -2.19, 0.0], ["O", -2.19, 0.0, -2.19], ["O", 0.0, 2.19, -2.19], ["O", 2.19, 0.0, 2.19], ["O", 0.0, -2.19, 2.19], ["O", 2.19, -2.19, 0.0], ["O", 0.0, -2.19, -2.19], ["O", 2.19, 0.0, -2.19], ["O", -2.19, 2.19, 0.0], ["O", -2.19, 0.0, 2.19], ["O", 0.0, 2.19, 2.19]]}, "notes": {"on all the methods": ["These values are for this defect alone, spread at random, with no clusters or precipitates. The higher concentrations may be far more than the crystal can dissolve.", "A charged defect comes with free carriers or with other defects that balance its charge, and their own scattering is left out, as is any heat that carriers conduct. For a shallow dopant, the free carriers can scatter more than the dopant does.", "The charge's pull on the ions is included only within the supercell. In 16 tests in r²SCAN, carrying it on to 11 Å by Coulomb's law typically raised the added resistivity by about 10% (from −4 to +21%), so it's probably a little low here, unless other charges screen that pull. The rates at the lowest frequencies typically rose by half, and at most nearly threefold, while some others fell. In 56 more tests it moved the lowest resonance by over 10% in about a tenth, and at most by a factor of two.", "Spin–orbit coupling is left out.", "In r²SCAN, the added resistivity at 1e20 per cm³ changes by 0.84% without the finest mesh of wavevectors, by relaxation times, and by 9.9% if the second neighbours' own force constants come from the strain alone.", "The pure crystal's own force constants and scattering rates were calculated once beforehand, in 138 core-hours, which the runs below leave out.", "VASP prints its BRMIX warning once in a charged cell's first, rough run, since that starts from neutral atoms' density. That one is harmless."]}, "run_times": ["r²SCAN relaxation in VASP, 2 runs (64 to 216 atoms): 530 to 1,260 s each on 32 vCPUs (AMD EPYC).", "r²SCAN relaxation in VASP (64 atoms): 66 s on 16 vCPUs (AMD EPYC).", "r²SCAN force constants in VASP (64 atoms): 550 s on 16 vCPUs (AMD EPYC).", "the change in the force constants, and the supercell's stability, 4 runs: 2 s each on 4 vCPUs (AMD EPYC).", "r²SCAN force constants in VASP (216 atoms): 2,229 s on 32 vCPUs (AMD EPYC).", "the T-matrix, and the Boltzmann equation in phono3py, 3 runs: 319 to 362 s each on 16 vCPUs (Intel Xeon).", "the scattering's phase shifts, for any resonances, 3 runs: 70 to 97 s each on 16 vCPUs (Intel Xeon).", "HSE06 relaxation in VASP (64 atoms): 166 s on 16 vCPUs (Intel Xeon).", "HSE06 force constants in VASP (64 atoms): 515 s on 16 vCPUs (Intel Xeon).", "PBEsol relaxation in VASP (64 atoms): 36 s on 16 vCPUs (AMD EPYC).", "PBEsol force constants in VASP (64 atoms): 145 s on 16 vCPUs (AMD EPYC)."]}